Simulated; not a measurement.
{"formula": "Sc6In2B", "space_group": "Fm-3m", "property": "relaxed structure and formation energy", "method": {"name": "r²SCAN", "program": "dft", "known_error": "On alloys and other crystals with few anions or none in our tests, it missed measured formation enthalpies by 0.05 eV per atom and volumes by 1.5% on average. Its competing phases and elements may have used any of our builds. Put on one zero, their energies agreed within 0.13 meV per atom in nine of ten, but about one magnetic run in fifty ended in another state."}, "notes": ["A learned potential took the relaxation's first steps, and DFT finished it. No distortion of lower symmetry was looked for, except any that an order of spins or orbitals brings, so the crystal may be unstable against one.", "The hull is built from a list of measured and predicted phases of these elements, in the same method. Most of those were relaxed by a learned potential and then loosely by DFT, which in a few left the potential's cell as it was.", "In our tests the cohesive energies of 22 transition metals missed by 0.4 eV per atom on average, and a compound carries its elements' errors in proportion.", "The states at the Fermi level are averaged over about 0.1 eV.", "Our list of phases has no other structure of this formula, so none was compared."], "structure": {"cell": {"a": 9.204}, "sites": [["Sc", "24e", 0.2482, 0, 0], ["In", "8c", 0.25, 0.25, 0.25], ["B", "4a", 0, 0, 0]], "relaxed_in": "r²SCAN", "before_relaxation": {"source": "a calculated one from the Alexandria database", "space_group": "Fm-3m", "cell": {"a": 9.222}, "sites": [["Sc", "24e", 0.2484, 0, 0], ["In", "8c", 0.25, 0.25, 0.25], ["B", "4a", 0, 0, 0]]}}, "values": {"formation_energy_eV_per_atom": -0.493, "energy_above_hull_meV_per_atom": 0, "cohesive_energy_eV_per_atom": 4.4, "band_gap_eV": 0.0, "states_at_fermi_level_per_eV_per_atom": 0.74, "unenhanced_sommerfeld_coefficient_mJ_per_K2_per_mol_of_atoms": 1.74, "density_g_per_cm3": 4.35, "volume_Å3_per_atom": 21.66, "magnetic_order": "none", "dimensions_of_bonding": 3, "is_polar": false, "nearest_neighbours_Å": {"Sc–B": 2.28, "Sc–In": 3.25}, "neighbours": {"Sc": "1 B at 2.28 Å, 8 Sc (4 at 3.23 and 4 at 3.28 Å) and 4 In at 3.25 Å", "In": "12 Sc at 3.25 Å [cuboctahedron]", "B": "6 Sc at 2.28 Å [BSc₆ octahedron]"}, "lowest_mixture_of_other_formulas": [{"formula": "Sc3In", "space_group": "P6_3/mmc", "share_of_atoms": 0.667, "formation_energy_eV_per_atom": -0.382, "structure_is_from": "the Materials Project"}, {"formula": "ScB2", "space_group": "P6/mmm", "share_of_atoms": 0.167, "formation_energy_eV_per_atom": -0.903, "structure_is_from": "the Materials Project"}, {"formula": "Sc2In", "space_group": "P6_3/mmc", "share_of_atoms": 0.167, "formation_energy_eV_per_atom": -0.477, "structure_is_from": "the Materials Project"}], "energy_above_that_mixture_meV_per_atom": -8}, "notes_on_the_results": {"notes": ["The formation energy is relative to hcp Sc (ferromagnetic in r²SCAN, unlike the real metal; the moments lower that metal by about 40 meV per Sc atom), tetragonal In and α-rhombohedral B.", "The relaxed crystal is itself among the listed phases, one from Alexandria.", "No lower state came from starting with parallel or opposed spins."]}, "run_times": {"relaxation_and_ground_state": ["The learned potential PET-MAD, first guess at the structure, which DFT may not use (9 atoms): 13 s on 4 vCPUs (AMD EPYC).", "r²SCAN single point, 8 runs (9 atoms): from 7 s (6×6×6 k-mesh, light settings) to 22 s (6×6×6 k-mesh, spin-polarised, light settings) on 4 vCPUs (AMD EPYC), summing to 1.8 min.", "r²SCAN single point, 3 runs (18 atoms, 108 k-points, spin-polarised, light settings): 8 to 10 s each on 16 vCPUs (AMD EPYC), summing to 28 s.", "r²SCAN relaxation (9 atoms, 6×6×6 k-mesh, 4 steps): 11 s on 4 vCPUs (AMD EPYC).", "r²SCAN single point with band energies (9 atoms, 6×6×6 k-mesh, bands at 51 k-points): 12 s on 4 vCPUs (AMD EPYC).", "Together these used 17 vCPU-minutes."]}}